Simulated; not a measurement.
{"formula": "Zn2SeS", "space_group": "P3m1", "property": "point defect", "of": {"defect": "interstitial S"}, "method": {"name": "HSE06 supercell at one k-point, with the atoms held where r²SCAN left them after a search in PBEsol, and corrected for its size", "program": "VASP 6.6.1, with our DFT code for the band gap and the permittivities, and pydefect 0.10.1 for the correction", "known_error": "This sort of defect wasn't checked systematically, but donors' levels deeper than 0.1 eV were 0.3 eV from measured ones on average, and anion vacancies' 0.5 eV."}, "notes": ["Charges from +2 to −2 were calculated, in a supercell of 48 atoms whose images lie 10.1 Å apart. There, at one mean-value k-point, away from Γ, VASP relaxed 17 defect structures with PBEsol, and then, with r²SCAN, the best at each charge that the defect held. A relaxation stops, often at its first step in the second functional, once it is predicted to gain under 4 meV more in the first or 8 meV in the second, and that gain is counted. One that runs out of steps may have up to 50 meV left. The size correction (after Kumagai and Oba) uses a static permittivity of 8.7 to 9.2 by axis.", "Each charge's spin was chosen in PBEsol, at a k-point that splits degenerate levels, so a higher one may be the true one. Only its likeliest places were calculated, so a lower one may have been missed. Only the nearest neighbours are listed, so longer bonds may be left out.", "The remaining notes are on the crystal's structure and ground state.", "The gap in r²SCAN is typically 20 to 30% too narrow, by our tests."], "caution": "Some of these results are doubtful; see the notes after them.", "structure": {"cell": {"a": 3.903, "c": 6.411}, "sites": [["Zn", "1a", 0, 0, 0], ["Zn", "1b", "1/3", "2/3", 0.4775], ["Se", "1a", 0, 0, 0.6166], ["S", "1b", "1/3", "2/3", 0.1136]], "relaxed_in": "r²SCAN", "starting_structure": "a calculated one from the Open Quantum Materials Database"}, "values": {"host_band_gap_eV": 2.66, "stable_charges": [1, 0, -2], "transition_levels": [{"charges": "+1/0", "above_valence_band_eV": 0.24, "below_conduction_band_eV": 2.41}, {"charges": "0/-2", "above_valence_band_eV": 2.42, "below_conduction_band_eV": 0.24}]}, "ground_state": {"method": "r²SCAN", "program": "our DFT code", "energy_above_hull_meV_per_atom": 16, "magnetic_order": "none"}, "notes_on_the_results": {"notes": ["VASP then ran HSE06 on five of the defect's structures and on the perfect cell, with the atoms held. Those are the states that were stable in r²SCAN or might become so, and the hybrid hasn't tested any other charge. The valence-band top is the perfect cell's highest level, moved by r²SCAN's step from its k-point to the true top, and the gap of 2.7 eV is HSE06's by our DFT code.", "As the Fermi level rises through the gap, the defect's charge goes from +1 to 0, then −2. (+1/0) lies 0.24 eV above the valence-band top and 2.41 eV below the conduction-band bottom. (0/−2) lies 2.42 eV above the valence-band top and 0.24 eV below the conduction-band bottom. It takes more than one electron at once (negative U), and there the charge −1 lies 0.37 eV higher.", "Counting from the valence-band top, the study from r²SCAN's energies, in the same gap, has (+1/0) at 0.30 eV; (0/−2) at 2.34 eV.", "At a charge of −2, it has 6 Zn at 2.37 to 2.67 Å and 1 S at 2.88 Å. At a charge of 0, it has 1 S at 2.02 Å and 2 Zn at 2.27 to 2.30 Å, and one S atom has moved 1.0 Å away from it. At a charge of +1, with one unpaired electron and 79% of the atoms' spin on two S and one Se, it has 1 S at 1.99 Å and 1 Zn at 2.34 Å, and one S atom has moved 0.9 Å away from it.", "That near the conduction-band bottom, and at so high a charge, (0/−2) may not lie in the gap at all, given the error of the correction for the cell's size.", "HSE06 often makes so wide a gap too narrow, by a few tenths of an eV or, in the widest, by over 2 eV, so levels may lie further from one edge or both than is given, and one just inside the true gap may be missed.", "The remaining notes are on the crystal's structure and ground state.", "Another structure of this formula, one from the Materials Project in space group P-4m2, lies 6 meV per atom below the crystal."]}, "run_times": {"this_property": ["Our DFT code, r²SCAN single point (4 atoms, 144 k-points): 4 s on 4 vCPUs (AMD EPYC).", "Our DFT code, HSE06 single point (4 atoms, 144 k-points): 11 s on 16 vCPUs (AMD EPYC).", "Our DFT code, r²SCAN single point with band energies (4 atoms, 288 k-points, bands at 4 k-points): 7 s on 4 vCPUs (AMD EPYC).", "Our DFT code, r²SCAN DFPT Γ-point phonons, permittivity and Born charges with their ground state (4 atoms, 240 k-points, further k-points of its own for the field's response): 36 s on 4 vCPUs (AMD EPYC).", "pydefect, finite-size charge corrections, 27 runs: 2 to 4 s each on 4 vCPUs, summing to 77 s.", "Its runs, timed or not, include those on the perfect crystal, and the semilocal search for the defect's structures."]}}